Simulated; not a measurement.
{"formula": "BaTiO3", "space_group": "Pm-3m", "property": "the elastic constants, and the bulk, shear and Young's moduli", "method": {"name": "small strains, starting from the crystal as relaxed in MS2", "program": "VASP 6.6.1", "run_in": "MS2", "as_run": ["VASP strained the relaxed crystal, in MS2."], "in_general": "The cell is strained slightly along each independent direction, its atoms are relaxed, and the elastic constants are read from the stresses, in the ground state's own method and magnetic order. The moduli are Hill's means for a dense polycrystal at 0 K. They say how a perfect crystal gives at first, and nothing of when it yields or breaks. Our DFT code, VASP or ABINIT gives the forces and stresses, and our own scripts fit the constants to them. Outside our DFT code they also relax the atoms, and they correct VASP's stress for its cutoff."}, "notes": ["VASP strained the relaxed crystal, in MS2."], "structure": {"cell": {"a": 3.988}, "sites": [["Ba", "1a", 0, 0, 0], ["Ti", "1b", 0.5, 0.5, 0.5], ["O", "3c", 0, 0.5, 0.5]], "relaxed_in": "MS2", "starting_structure": "a calculated one from the Materials Project"}, "values": {"bulk_modulus_in_GPa": 179, "shear_modulus_in_GPa": 118, "Young's_modulus_in_GPa": 291}, "notes_on_the_results": {"notes": ["Elastic constants in GPa (atoms relaxed under strains of about 1%): C₁₁ = 316, C₁₂ = 111, C₄₄ = 130.", "A polycrystal, by Hill's mean: bulk modulus 179 GPa, shear modulus 118 GPa, Young's modulus 291 GPa, Poisson's ratio 0.23."]}, "run_times": {"this_calculation": ["The learned potential PET-OMat, finite-difference Hessian to precondition DFT's relaxation, 2 runs (5 atoms): 1 s each on 4 vCPUs (AMD EPYC).", "VASP, MS2 relaxation in a fixed cell for the elastic constants, 2 runs (5 atoms, 250 k-points, 1 step): 43 to 49 s each on 4 vCPUs (AMD EPYC).", "Together these used 6.3 vCPU-minutes."]}}